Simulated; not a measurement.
{"formula": "Y2ScRu", "space_group": "Imm2", "property": "optical response and colour of a metal", "method": {"name": "r²SCAN", "program": "dft", "known_error": "In our tests on 21 metals, its reflectance near 633 nm missed the measured one by 4 percentage points in the median, but by 19 to 28 in copper, TiN and AuAl₂, and in an earlier test by 38 in VN."}, "notes": ["The spectrum is that of independent particles, without local fields or spin–orbit coupling. The free electrons' damping isn't calculated, but taken as 0.1 eV. The transitions between bands are smeared by 0.1 eV, and their lifetimes, which would smooth peaks and dips, are left out.", "A reflectance is a flat surface's at normal incidence, and the colour is that of its mirror reflection in daylight. They and ε are means over polarisations. The film is free-standing and has that mean ε, and the sunlight is AM1.5G. The sphere is far smaller than the wavelength, and a value for a range is a mean over photon energy.", "The lowest plasmon is taken as the first energy at which ε₁ rises through zero with an ε₂ under 2, or under 5 if that zero is sharp. The strongest peak of energy loss can lie far higher. Over 8 eV ε₁ often grazes zero, so the plasmon can be many eV wide, and another zero could have counted. Its energy hasn't been tested against measurement."], "values": {"unscreened_plasma_energy_of_free_electrons_eV": 3.28, "least_unscreened_plasma_energy_over_polarisations_eV": 2.65, "polarisation_of_plasmon_and_onset": "along b", "lowest_plasmon_eV": 11.64, "interband_onset_eV": null, "reflectance_percent": {"450 nm": 48, "550 nm": 49, "633 nm": 48, "650 nm": 49}, "permittivity_at_633_nm": {"ε1": 1.2, "ε2": 16}, "interband_ε2": {"0.5 eV": 48, "0.75 eV": 41, "1 eV": 29, "1.25 eV": 24, "1.5 eV": 20, "2 eV": 16, "3 eV": 13, "5 eV": 6.8}, "colour_CIELAB": {"L*": 75, "a*": -2, "b*": 1, "C*": 2}, "sunlight_absorbed_by_an_opaque_piece_percent": 45, "daylight_through_a_10_nm_film_percent": 27, "width_of_hyperbolic_range_eV": 0.0, "absorption_of_a_small_sphere_in_water_um2_per_um3": {"400 to 700 nm": 17, "700 to 1350 nm": 6.4}, "mean_interband_ε2_from_800_to_2500_nm": 31}, "structure": {"cell": {"a": 3.485, "b": 5.196, "c": 10.715}, "sites": [["Y", "2a", 0, 0, 0], ["Y", "2b", 0, 0.5, 0.1997], ["Sc", "2a", 0, 0, 0.3915], ["Ru", "2b", 0, 0.5, 0.7091]], "relaxed_in": "r²SCAN", "starting_structure": "a calculated one from the Alexandria database"}, "ground_state": {"method": "r²SCAN", "program": "dft", "energy_above_hull_meV_per_atom": 90, "magnetic_order": "none"}, "notes_on_the_results": {"notes": ["The free electrons' plasma energy is 3.28 eV (3.5 along a, 3.6 along b and 2.7 along c). The plasmon is given for light polarised along b, where the crystal conducts best. That polarisation's ε₁ first rises through zero at 0.84 eV, but with an ε₂ of 35 that is too damped to count as a plasmon. The lowest zero that is sharp, or has little loss, is the plasmon at 11.64 eV.", "For light polarised along b, the ε₂ of the transitions between bands is already over 1 at 0.3 eV, the lowest energy that is looked at, so no onset is given. A clear window, in which it stays under 1 just above the plasmon, is looked for only where the plasmon lies under 5 eV.", "At 633 nm, depending on the polarisation, it reflects 46% along a, 46% along b and 53% along c, a contrast of 7 points.", "The absorption of a small sphere of it in water has no strong, clear peak between 0.5 and 5 eV, but rises to 83 μm² per μm³ by 5 eV. The sphere's plasmon needs ε₁ near −3.5 and a small ε₂.", "From 0.85 eV to 1.91 eV, ε₁ is negative for one polarisation and positive for another, and that is the widest of several such stretches. But to count as hyperbolic it has to be larger in size than ε₂ in both, and no such range is 0.05 eV wide. Within that stretch it comes nearest at 1.47 eV, where ε is −4.3 + 19i along a, −1.7 + 19i along b and 5.3 + 23i along c.", "The remaining notes are on the crystal's structure and ground state.", "Another structure of this formula, one from Alexandria in space group Pnma, lies 70 meV per atom below the crystal."]}, "run_times": {"this_property": ["r²SCAN single point with independent-particle optics (4 atoms, 648 k-points, 324-point k-mesh for the optics, 74 bands, k·p interpolation between the k-points): 67 s on 4 vCPUs (Intel Xeon)."]}}